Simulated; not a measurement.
{"formula": "Zr3PdPt2In2Ga", "space_group": "Amm2", "property": "surface energy and work function", "of": {"face": "(0 1 0)", "termination": "half a plane of ZrPdGa, with In at 1.66 Å beneath it as cut"}, "method": {"name": "r²SCAN on a slab", "program": "dft", "known_error": "In our r²SCAN tests, work functions were 0.2 eV too low on average and up to 0.7 (37 faces of 16 crystals), and five elements' mean surface energies within 21% of measurement; compounds' are untested."}, "notes": ["The surface stress is rough: in our test on one face of a metal, it went from 0.8 to 1.9 N/m with the mesh and the thickness.", "The cut leaves half of one plane on each side, and a face that ends in a whole plane can have very different values.", "The slab is bare and stoichiometric. A learned potential (PET-OMat) chose its cut and starting positions, from which r²SCAN relaxed it. A reconstruction may have been missed, and no other thickness was tried.", "The values leave out spin–orbit coupling."], "values": {"surface_energy_J_per_m2": 1.7, "work_function_eV": 4.14, "tensile_surface_stress_averaged_over_directions_N_per_m": 1.5, "outer_atoms_move_out_from_slab_middle_A": {"Zr": -0.34, "Ga": 0.2, "Pd": -0.13}}, "structure": {"cell": {"a": 3.603, "b": 12.807, "c": 7.349}, "sites": [["Zr", "2a", 0, 0, 0], ["Zr", "4d", 0, 0.1974, 0.3806], ["Pd", "2a", 0, 0, 0.5637], ["Pt", "4e", 0.5, 0.1642, 0.0941], ["In", "4e", 0.5, 0.1298, 0.7196], ["Ga", "2b", 0.5, 0, 0.3181]], "relaxed_in": "r²SCAN", "starting_structure": "a calculated one from the Open Quantum Materials Database", "slab": {"atoms": 36, "thickness_A": 12.8, "surface_cell": {"a": 3.6, "b": 14.7, "gamma": 90.0}}}, "ground_state": {"method": "r²SCAN", "program": "dft", "energy_above_hull_meV_per_atom": 1, "magnetic_order": "none"}, "notes_on_the_results": {"notes": ["The cut breaks 7.6 Pd–In (2.71 Å), 7.6 Zr–Ga (3.14 Å), 7.6 Zr–In (3.20 Å), 7.6 Zr–Pd (2.86 to 3.21 Å), 7.6 Zr–Pt (2.85 Å), 3.8 In–In (3.33 Å) and 3.8 Pt–Ga (2.67 Å) bonds per nm², for the two new faces together.", "Another cut of this face gives 1.71 J/m², as the mean of its two sides."]}, "run_times": {"this_property": ["The learned potential PET-OMat, first guess at the structure, which DFT may not use (9 atoms): 8 s on 4 vCPUs (AMD EPYC).", "The learned potential PET-OMat, screening and relaxations of candidate slabs, 3 runs (at most 112 atoms): from 48 s (1 face) to 4.6 min (12 faces) on 16 vCPUs, summing to 6.3 min.", "r²SCAN relaxation in a fixed cell, 5 runs (cell with vacuum): from 39 s (18 atoms, 50 k-points, 7 steps) to 3.8 min (45 atoms, 25 k-points, 7 steps) on 16 vCPUs, summing to 7.8 min.", "r²SCAN single point, 10 runs: from 24 s (9 atoms, 1,320 k-points) to 93 s (45 atoms, 49 k-points, cell with vacuum) on 16 vCPUs (AMD EPYC), summing to 9.1 min.", "Together these used 6.2 vCPU-hours.", "These runs were for 5 cuts of its faces together."]}}